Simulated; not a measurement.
{"material": "amorphous Zn₀.₈Ba₀.₂O₁ on 4H-SiC", "family": "amorphous insulators on GaN and silicon carbide", "design": {"channel": "4H-SiC", "host": "Zn", "guest": "Ba", "share": 0.2, "nitrogen": 0}, "what": "one cell of amorphous Zn₀.₈Ba₀.₂O₁", "formula": "Ba13Zn52O65", "method": "Quenched from the melt with the learned potential PET-MAD, which also gave the vibrations, and relaxed with its cell in r²SCAN (our DFT code). The gap with vibrations is from one snapshot, so its difference from the gap at rest is noisy. A gap is at Γ. It passes over one filled level for every 20 anions, and up to as many empty ones that are spread over fewer than ten atoms. The optical permittivity is from r²SCAN in VASP.", "check_against_measurements": {"summary": "Barriers for holes were compared with 18 photoemission values from three groups, mostly of simple oxides on GaN. A change of insulator within one group's values was 0.63 eV off, against 1.03 eV for predicting no change, but among the metal oxides alone it was hardly better than predicting no change. Barriers for electrons failed the same check (1.6 eV off, no better than no change), and oxynitrides, the interface's own dipole and the other properties are unchecked.", "properties": {"barrier for holes": {"bar": "missed, with an error in a change of 0.63 eV, where 0.5 was allowed and predicting no change gives 1.03", "least_change_taken_as_resolved": "0.65 eV"}}, "failed": {"barrier for electrons": "an error in a change of 1.63 eV, against a bar of 0.50 and 1.60 for predicting no change"}}, "known_limit": "Against 12 measured cases on GaN and SiC, ten of this method's conduction edges were within about 0.8 eV, as often high as low. MgO's was about 3 eV too low, and that of an oxide of Al and Ti 1.5 eV too high. So a change in the barrier for electrons between insulators was no better than predicting none.", "caveats": ["By our own rule, a cell is partly crystallised if its cations' strongest Bragg peak is over half a perfect crystal's. Glassy ones have 0.15 to 0.4 of it, and some lie between.", "The hybrid's gaps of these glasses can miss those of real films by about 2 eV either way. Silica's is 9.9 eV against a measured 8.9 (Afanas'ev and Stesmans, 2000), and MgO's barriers on GaN are 2.3 eV for holes and 0.1 for electrons, against a measured 1.2 and 2.8 (Supardan and colleagues, 2019)."], "quench_ps": 14.7, "partly_crystallised": false, "density_g_cm3": 5.155, "optical_permittivity_zz": 3.814, "gap_ev": {"r2scan": 1.763, "hse06": 2.904, "dielectric_dependent_pbe0": 3.741, "dielectric_dependent_pbe0_with_vibrations": 3.647}, "cations": {"Ba": {"anions_around": 6.0, "median_bond_angstrom": 2.754}, "Zn": {"anions_around": 3.808, "median_bond_angstrom": 1.967}}, "largest_force_left_ev_angstrom": 0.039, "structure_from_learned_potential": {"lattice_angstrom": [[12.66, 0.0, 0.0], [0.0, 12.66, 0.0], [0.0, 0.0, 12.66]], "sites_fractional": [["Zn", 0.1046, 0.8328, 0.7292], ["Zn", 0.6306, 0.8487, 0.7324], ["Zn", 0.1463, 0.612, 0.7232], ["O", 0.5936, 0.7439, 0.988], ["O", 0.6716, 0.5139, 0.1209], ["Zn", 0.5595, 0.0792, 0.7222], ["Ba", 0.4148, 0.0006, 0.1758], ["O", 0.1952, 0.5018, 0.5026], ["Zn", 0.3505, 0.5732, 0.8297], ["Zn", 0.5213, 0.7024, 0.8619], ["O", 0.2431, 0.4975, 0.7608], ["Zn", 0.0182, 0.6742, 0.2946], ["O", 0.6954, 0.7898, 0.3847], ["Zn", 0.3028, 0.4692, 0.6099], ["Zn", 0.2412, 0.7849, 0.3004], ["O", 0.1948, 0.1723, 0.7364], ["Zn", 0.5022, 0.6875, 0.2654], ["O", 0.9359, 0.1753, 0.0529], ["O", 0.9601, 0.7967, 0.7226], ["O", 0.5288, 0.82, 0.1974], ["O", 0.5561, 0.1426, 0.2057], ["O", 0.0157, 0.5387, 0.2249], ["Zn", 0.4936, 0.2448, 0.2897], ["Ba", 0.7952, 0.0325, 0.9596], ["Zn", 0.9256, 0.8341, 0.1368], ["O", 0.1441, 0.7189, 0.6255], ["O", 0.1898, 0.235, 0.3815], ["Zn", 0.9288, 0.6484, 0.7725], ["O", 0.8458, 0.0447, 0.6736], ["Zn", 0.6794, 0.7503, 0.5329], ["O", 0.9688, 0.6248, 0.4521], ["O", 0.4667, 0.9465, 0.3881], ["Zn", 0.1503, 0.0031, 0.2121], ["O", 0.2341, 0.8772, 0.1849], ["O", 0.4458, 0.2171, 0.9818], ["O", 0.8581, 0.3861, 0.041], ["Zn", 0.7466, 0.7629, 0.926], ["O", 0.9105, 0.7863, 0.2837], ["O", 0.4468, 0.536, 0.596], ["O", 0.8448, 0.9957, 0.4446], ["O", 0.8143, 0.193, 0.2645], ["O", 0.517, 0.9416, 0.7699], ["Ba", 0.3742, 0.4072, 0.0532], ["Zn", 0.6951, 0.3942, 0.0308], ["O", 0.5176, 0.7401, 0.5344], ["O", 0.7441, 0.885, 0.8371], ["Zn", 0.5685, 0.1577, 0.0509], ["Zn", 0.4655, 0.0569, 0.4953], ["Zn", 0.5685, 0.603, 0.0442], ["Zn", 0.3286, 0.212, 0.6823], ["Ba", 0.7748, 0.6027, 0.3354], ["Ba", 0.0485, 0.4053, 0.3818], ["Zn", 0.1436, 0.4673, 0.8985], ["O", 0.3655, 0.7134, 0.3415], ["O", 0.8814, 0.2452, 0.8309], ["Zn", 0.9617, 0.2963, 0.9598], ["O", 0.4608, 0.3739, 0.2345], ["Zn", 0.8339, 0.3097, 0.5093], ["Zn", 0.9877, 0.0965, 0.1587], ["O", 0.3283, 0.0912, 0.5635], ["Ba", 0.0416, 0.3096, 0.7167], ["O", 0.37, 0.9362, 0.9602], ["O", 0.5631, 0.5691, 0.3499], ["Zn", 0.8749, 0.5418, 0.5435], ["Ba", 0.7114, 0.5185, 0.745], ["O", 0.0598, 0.5924, 0.8491], ["O", 0.0364, 0.0705, 0.2992], ["O", 0.8141, 0.6379, 0.8754], ["Ba", 0.3454, 0.5012, 0.3587], ["Ba", 0.9866, 0.8302, 0.4979], ["O", 0.0858, 0.024, 0.543], ["Zn", 0.5621, 0.4808, 0.2235], ["Zn", 0.5149, 0.9572, 0.9169], ["O", 0.0332, 0.7275, 0.0865], ["O", 0.1002, 0.3286, 0.9098], ["O", 0.6345, 0.3765, 0.8876], ["O", 0.9533, 0.2088, 0.4863], ["Zn", 0.947, 0.0773, 0.572], ["Zn", 0.1276, 0.8538, 0.0591], ["O", 0.2042, 0.5456, 0.0196], ["Zn", 0.6957, 0.1072, 0.2396], ["O", 0.598, 0.9998, 0.0323], ["Zn", 0.107, 0.1223, 0.4309], ["Ba", 0.549, 0.3016, 0.5727], ["O", 0.2173, 0.3933, 0.2114], ["Zn", 0.1233, 0.6326, 0.4982], ["Zn", 0.1326, 0.5001, 0.1444], ["Zn", 0.2158, 0.2456, 0.2294], ["Zn", 0.3108, 0.2199, 0.4705], ["Zn", 0.7818, 0.178, 0.7158], ["O", 0.7346, 0.8631, 0.6137], ["O", 0.4586, 0.5665, 0.9299], ["Ba", 0.8791, 0.5865, 0.0573], ["Ba", 0.3615, 0.7403, 0.0572], ["O", 0.4563, 0.1998, 0.4218], ["Zn", 0.8956, 0.1186, 0.3659], ["O", 0.7925, 0.822, 0.0641], ["Zn", 0.2052, 0.0416, 0.6453], ["O", 0.1305, 0.7365, 0.3793], ["O", 0.5998, 0.0804, 0.5713], ["O", 0.2058, 0.9344, 0.7545], ["Zn", 0.8327, 0.2641, 0.1323], ["Zn", 0.5602, 0.5849, 0.5026], ["Zn", 0.3064, 0.8582, 0.8397], ["O", 0.4564, 0.585, 0.1543], ["Zn", 0.4334, 0.8095, 0.4371], ["O", 0.914, 0.5229, 0.6846], ["O", 0.7083, 0.9594, 0.2395], ["O", 0.7475, 0.2917, 0.6243], ["O", 0.8532, 0.4317, 0.4328], ["O", 0.336, 0.3264, 0.5789], ["Zn", 0.6504, 0.8665, 0.1085], ["O", 0.7135, 0.5971, 0.5372], ["O", 0.7038, 0.2318, 0.0439], ["O", 0.6663, 0.1472, 0.8214], ["Ba", 0.256, 0.1162, 0.9248], ["O", 0.1977, 0.7928, 0.9402], ["O", 0.4692, 0.2086, 0.7361], ["Zn", 0.7278, 0.0042, 0.5513], ["Zn", 0.8068, 0.8871, 0.333], ["Zn", 0.5346, 0.2579, 0.8626], ["O", 0.3761, 0.7233, 0.7911], ["O", 0.0259, 0.9554, 0.1074], ["Zn", 0.5954, 0.8896, 0.3262], ["Zn", 0.457, 0.6827, 0.6618], ["O", 0.2334, 0.1204, 0.1551], ["Zn", 0.7453, 0.2677, 0.8907], ["Zn", 0.8449, 0.8931, 0.7247], ["O", 0.599, 0.6956, 0.7354], ["Zn", 0.1129, 0.67, 0.9688]]}, "structure_after_r2scan": {"lattice_angstrom": [[12.466, 0.111, -0.127], [0.111, 12.361, -0.077], [-0.127, -0.077, 13.016]], "sites_fractional": [["Zn", 0.131, 0.8171, 0.7675], ["Zn", 0.6291, 0.8298, 0.7363], ["Zn", 0.0882, 0.5817, 0.7018], ["O", 0.5761, 0.7495, 0.964], ["O", 0.6764, 0.5354, 0.125], ["Zn", 0.5608, 0.0726, 0.7302], ["Ba", 0.4154, 0.9873, 0.1653], ["O", 0.1975, 0.506, 0.4871], ["Zn", 0.3095, 0.5776, 0.7992], ["Zn", 0.5117, 0.6518, 0.8579], ["O", 0.2142, 0.4848, 0.7303], ["Zn", 0.0163, 0.6805, 0.3178], ["O", 0.7053, 0.7933, 0.3983], ["Zn", 0.2965, 0.4668, 0.5996], ["Zn", 0.2288, 0.7902, 0.2941], ["O", 0.1982, 0.1678, 0.7319], ["Zn", 0.4855, 0.6879, 0.2663], ["O", 0.9364, 0.1798, 0.0536], ["O", 0.9697, 0.8096, 0.7513], ["O", 0.5562, 0.801, 0.1911], ["O", 0.5516, 0.139, 0.2013], ["O", 0.0116, 0.546, 0.238], ["Zn", 0.4934, 0.2449, 0.2897], ["Ba", 0.8045, 0.0339, 0.9594], ["Zn", 0.926, 0.8362, 0.1418], ["O", 0.1371, 0.7116, 0.6411], ["O", 0.1948, 0.2268, 0.3738], ["Zn", 0.9227, 0.6676, 0.7926], ["O", 0.8539, 0.0479, 0.6752], ["Zn", 0.6834, 0.749, 0.5376], ["O", 0.9715, 0.6379, 0.4609], ["O", 0.4702, 0.9425, 0.3795], ["Zn", 0.1463, 0.0051, 0.2041], ["O", 0.229, 0.8711, 0.173], ["O", 0.4435, 0.2185, 0.975], ["O", 0.8558, 0.394, 0.0361], ["Zn", 0.7358, 0.7617, 0.9266], ["O", 0.9012, 0.7797, 0.2759], ["O", 0.4492, 0.525, 0.5802], ["O", 0.8467, 0.0009, 0.4541], ["O", 0.8275, 0.1837, 0.2495], ["O", 0.5134, 0.931, 0.777], ["Ba", 0.3682, 0.41, 0.0471], ["Zn", 0.6898, 0.417, 0.0253], ["O", 0.5197, 0.7395, 0.5367], ["O", 0.7364, 0.8866, 0.8401], ["Zn", 0.5644, 0.1604, 0.051], ["Zn", 0.4746, 0.0519, 0.4905], ["Zn", 0.585, 0.6643, 0.0855], ["Zn", 0.3299, 0.2082, 0.6762], ["Ba", 0.7741, 0.6028, 0.3342], ["Ba", 0.0519, 0.4016, 0.3827], ["Zn", 0.126, 0.4631, 0.9151], ["O", 0.3576, 0.7171, 0.3425], ["O", 0.8798, 0.2555, 0.8335], ["Zn", 0.9647, 0.2963, 0.96], ["O", 0.4649, 0.3733, 0.2244], ["Zn", 0.8358, 0.3182, 0.5182], ["Zn", 0.9718, 0.1048, 0.1697], ["O", 0.3347, 0.084, 0.5568], ["Ba", 0.0562, 0.3076, 0.7219], ["O", 0.3809, 0.9246, 0.9537], ["O", 0.5607, 0.5688, 0.3451], ["Zn", 0.8783, 0.5518, 0.5427], ["Ba", 0.7277, 0.5064, 0.7406], ["O", 0.0493, 0.5833, 0.8558], ["O", 0.0355, 0.0683, 0.3002], ["O", 0.8086, 0.6339, 0.8803], ["Ba", 0.3475, 0.4937, 0.3561], ["Ba", 0.9894, 0.831, 0.541], ["O", 0.0899, 0.025, 0.5409], ["Zn", 0.5608, 0.4859, 0.2121], ["Zn", 0.5349, 0.9225, 0.9291], ["O", 0.0333, 0.7318, 0.0845], ["O", 0.1091, 0.3164, 0.9149], ["O", 0.6307, 0.3876, 0.8867], ["O", 0.9538, 0.2134, 0.4869], ["Zn", 0.9497, 0.0833, 0.5713], ["Zn", 0.1163, 0.8619, 0.0479], ["O", 0.1885, 0.5471, 0.0291], ["Zn", 0.6952, 0.112, 0.2342], ["O", 0.6103, 0.0009, 0.0353], ["Zn", 0.1142, 0.1136, 0.427], ["Ba", 0.5463, 0.3015, 0.5798], ["O", 0.215, 0.3953, 0.2163], ["Zn", 0.1394, 0.6464, 0.502], ["Zn", 0.1267, 0.5079, 0.1551], ["Zn", 0.2187, 0.244, 0.2248], ["Zn", 0.3161, 0.2125, 0.4643], ["Zn", 0.7854, 0.1832, 0.7224], ["O", 0.7395, 0.8573, 0.6266], ["O", 0.4073, 0.5563, 0.9109], ["Ba", 0.8797, 0.5955, 0.0661], ["Ba", 0.3424, 0.7314, 0.0236], ["O", 0.4675, 0.201, 0.4208], ["Zn", 0.8953, 0.1218, 0.3709], ["O", 0.7924, 0.816, 0.0615], ["Zn", 0.2129, 0.0328, 0.6394], ["O", 0.1309, 0.7568, 0.3923], ["O", 0.5994, 0.0723, 0.5822], ["O", 0.2287, 0.9343, 0.7502], ["Zn", 0.8286, 0.272, 0.1248], ["Zn", 0.5636, 0.5804, 0.4945], ["Zn", 0.3626, 0.8759, 0.8], ["O", 0.4559, 0.5952, 0.1433], ["Zn", 0.4329, 0.8088, 0.4395], ["O", 0.935, 0.5426, 0.6806], ["O", 0.7164, 0.9615, 0.2532], ["O", 0.7516, 0.2998, 0.6305], ["O", 0.8569, 0.436, 0.4369], ["O", 0.3321, 0.3195, 0.5728], ["Zn", 0.6717, 0.8849, 0.124], ["O", 0.7162, 0.593, 0.5404], ["O", 0.695, 0.2461, 0.0444], ["O", 0.6713, 0.1479, 0.8224], ["Ba", 0.2632, 0.1057, 0.9135], ["O", 0.1692, 0.8016, 0.9205], ["O", 0.4697, 0.207, 0.7379], ["Zn", 0.7322, 0.0003, 0.56], ["Zn", 0.82, 0.8874, 0.348], ["Zn", 0.5322, 0.2625, 0.8626], ["O", 0.3734, 0.7174, 0.7704], ["O", 0.014, 0.9627, 0.107], ["Zn", 0.6024, 0.8824, 0.3276], ["Zn", 0.4602, 0.6686, 0.6549], ["O", 0.2399, 0.1153, 0.1534], ["Zn", 0.7433, 0.2734, 0.8976], ["Zn", 0.8449, 0.9002, 0.7384], ["O", 0.5977, 0.675, 0.7413], ["Zn", 0.0991, 0.6727, 0.9649]]}, "run_times": ["r²SCAN and HSE06 on the channel's crystal in our DFT code (8 atoms): 8 s on 16 vCPUs (Intel Xeon).", "melt, quench and vibrations of the glass with PET-MAD, 6 runs (130 atoms): 1,523 to 2,144 s each on 4 vCPUs (AMD EPYC, Intel Xeon).", "r²SCAN relaxation of the glass in our DFT code, 6 runs (130 atoms): 283 to 1,526 s each on 16 vCPUs (Intel Xeon).", "levels of the glass in our DFT code, once with HSE06 and twice with dielectric-dependent PBE0, 6 runs (130 atoms): 725 to 3,055 s each on 16 vCPUs (Intel Xeon).", "melt and quench of the insulator on the channel with PET-MAD, 10 runs (300 atoms): 898 to 1,646 s each on 16 vCPUs (AMD EPYC, Intel Xeon).", "r²SCAN relaxation of the stack in our DFT code, 10 runs (396 atoms): 366 to 791 s each on 16 vCPUs (AMD EPYC, Intel Xeon)."]}